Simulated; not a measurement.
{"material": "amorphous La₃₀Zr₂₉Al₂₄Hf₁₇ oxide", "nominal_atomic_percent": {"Al": 8.79, "Hf": 6.23, "La": 10.99, "O": 63.37, "Zr": 10.62}, "how_its_cells_were_made": "The learned potential PET-MAD-S 1.6 cooled 6 melts of about 101 atoms (starting temperature 3800 to 4500 K) at 84 to 98 K/ps, with its pressure corrected to DFT's, to 45% of their starting temperature, and then to 300 K in a few ps. VASP, in r²SCAN+rVV10 without spin, then relaxed each glass's atoms and volume at 0 K. Springs kept the hot anions from pairing. So fast a quench leaves more disorder than a real glass has, and the composition may really crystallise or unmix.", "cell": "Number 5 of 6. One cell's values scatter about the glass's.", "atoms_in_the_cell": {"Al": 9, "Hf": 6, "La": 11, "O": 64, "Zr": 11}, "structure": {"method": "A learned potential's quench, last relaxed in r²SCAN+rVV10 by our DFT code.", "cubic_cell_side_angstrom": 11.149, "positions_angstrom": {"Al": [[0.83, 6.53, 10.14], [1.33, 9.93, 5.41], [6.29, 2.02, 3.97], [10.91, 2.28, 1.16], [5.1, 10.27, 10.91], [8.27, 10.3, 8.31], [6.5, 5.35, 7.08], [8.19, 9.03, 10.87], [5.17, 8.04, 5.61]], "Hf": [[9.57, 2.66, 4.26], [3.47, 2.81, 2.12], [1.17, 4.07, 5.4], [6.97, 4.25, 2.0], [7.16, 2.32, 7.13], [5.51, 1.97, 10.21]], "La": [[8.02, 10.5, 4.99], [3.32, 10.83, 7.88], [6.06, 7.43, 1.37], [0.94, 5.13, 1.89], [9.01, 6.55, 4.27], [4.42, 5.21, 4.43], [10.6, 9.57, 2.42], [1.21, 3.29, 9.45], [4.28, 10.24, 3.49], [10.89, 8.34, 7.73], [10.78, 0.94, 7.21]], "O": [[0.32, 2.2, 5.23], [10.77, 3.11, 2.7], [8.88, 8.76, 3.81], [2.7, 0.04, 5.19], [10.22, 4.49, 5.03], [0.46, 0.71, 1.93], [9.02, 0.83, 3.2], [1.79, 9.6, 3.51], [8.48, 10.02, 1.13], [11.06, 7.18, 3.17], [1.18, 10.26, 7.21], [8.75, 5.09, 1.82], [6.22, 1.37, 5.57], [2.29, 2.94, 3.78], [0.64, 4.54, 7.27], [11.02, 6.66, 0.46], [4.38, 7.02, 10.75], [6.38, 0.37, 11.05], [6.79, 9.48, 7.91], [9.52, 6.72, 6.63], [6.44, 5.87, 3.11], [1.09, 8.2, 5.67], [3.92, 7.64, 4.36], [6.3, 0.61, 2.91], [8.82, 1.76, 5.96], [8.64, 4.73, 9.53], [11.13, 10.88, 4.71], [1.69, 2.68, 0.82], [1.47, 9.8, 0.57], [7.97, 4.31, 6.91], [4.39, 8.57, 7.1], [9.17, 9.38, 9.5], [3.86, 3.77, 9.31], [2.29, 1.94, 7.6], [2.0, 5.32, 10.6], [6.9, 2.94, 9.14], [10.49, 3.74, 0.02], [6.03, 6.49, 5.8], [8.27, 0.93, 8.49], [7.66, 3.14, 3.69], [6.1, 6.28, 8.49], [3.07, 4.28, 6.12], [3.88, 0.58, 10.56], [4.63, 3.02, 0.48], [5.63, 3.85, 6.6], [6.06, 5.27, 0.52], [4.44, 9.43, 1.21], [6.0, 9.32, 4.76], [10.15, 2.9, 8.48], [9.54, 1.41, 0.34], [5.18, 3.18, 3.23], [0.98, 1.0, 9.87], [3.39, 4.83, 1.8], [4.07, 9.41, 9.68], [10.64, 6.21, 9.1], [5.11, 1.46, 8.12], [7.31, 2.67, 0.63], [3.08, 0.83, 2.33], [1.85, 5.53, 4.16], [6.43, 8.99, 10.58], [9.39, 10.11, 6.94], [8.23, 7.39, 0.33], [1.61, 7.96, 9.63], [2.37, 7.33, 1.79]], "Zr": [[4.09, 5.02, 10.99], [7.88, 0.76, 1.48], [9.3, 5.73, 11.1], [5.53, 8.16, 8.75], [1.4, 1.02, 3.8], [8.8, 2.69, 9.99], [2.8, 8.35, 0.14], [1.97, 0.52, 0.33], [3.93, 3.07, 7.47], [9.8, 4.98, 7.61], [1.82, 7.57, 3.86]]}}, "density": {"method": "The volume that VASP's r²SCAN+rVV10 gave after the learned potential's quench.", "known_error": "It was 4% from the measured density (root mean square) in 45 oxide glasses and dense films.", "g_per_cm3": 5.83}, "thermal_conductivity": {"method": "Calculated by the harmonic theory of Allen and Feldman, in r²SCAN+rVV10 without spin, by our plane-wave PAW DFT code. That relaxed the cell's atoms again at its volume, to 0.003 eV/Å, and found its force constants by perturbation theory, at 500 eV and Γ. They were interpolated to 4×4×4 wavevectors, with the long-ranged forces of the Born charges. A mode's diffusivity sums its couplings to the others by the heat flux, and we gave that sum's delta function a Gaussian's standard deviation of 1.1 meV, which is four spacings of the lower half of the modes. The modes have Bose–Einstein statistics, and the structure is frozen at every temperature. Anharmonicity, the long free paths of sound waves, any electrons' heat and a film's interfaces are left out.", "known_error": "It usually reads low, and it failed its check on films. For about 55 bulk oxide glasses at room temperature, it gave a median 0.8 of the measured value, and 0.65 to 1.1 for eight in ten. About a quarter of those were measured as diffusivities, which we multiplied by our own heat capacities. For 19 oxide and nitride films the median was 0.8 too, but that range was 0.5 to 1.6, and it predicted the changes between one laboratory's films no better than assuming none. In–Zn and In–Ga–Zn oxides read 0.45 to 0.75, and no oxide of Hf or Zr could be checked. Other temperatures are nearly unchecked, and the cold values can be much lower still, as Si₃N₄'s was at 100 K.", "at_300_k_w_per_m_k": 0.783, "along_x_y_and_z_at_300_k_w_per_m_k": [0.779, 0.824, 0.747], "by_temperature_w_per_m_k": {"100 K": 0.38, "150 K": 0.533, "200 K": 0.646, "250 K": 0.726, "300 K": 0.783, "400 K": 0.854, "500 K": 0.894, "600 K": 0.917}}, "dielectric_response": {"method": "Perturbation theory in r²SCAN+rVV10 by our DFT code, on a shifted 2×2×2 mesh, with the ions' part from the harmonic modes at Γ. One soft mode can dominate that part in a cell.", "known_error": "These weren't themselves checked against measurements. In 356 oxide cells both constants were a median 2% above those of a method in VASP, whose static constant erred by about 25% against measured oxides. That one was 1.6 to 1.8 times too high for five of nine films with much La or Zr, and only 0.4 to 0.6 of the four highest measured constants, those of Nb₂O₅, SrTa₂O₆, LaLuO₃ and a bismuth borate.", "electronic_dielectric_constant": 3.98, "static_dielectric_constant": 19.8, "mean_born_charges_e": {"Al": 2.73, "Hf": 4.94, "La": 4.17, "O": -2.4, "Zr": 4.84}}, "run_times": ["r²SCAN+rVV10 relaxation, perturbation theory with a field and Allen–Feldman sums in our DFT code (101 atoms): 521 s on 16 vCPUs (AMD EPYC)."]}